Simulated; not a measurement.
{"material": "amorphous Lu₃₇Hf₃₄Ti₂₉ oxide", "nominal_atomic_percent": {"Hf": 12.08, "Lu": 13.14, "O": 64.48, "Ti": 10.3}, "how_its_cells_were_made": "The learned potential PET-MAD-S 1.6 cooled 6 melts of about 99 atoms (starting temperature 4200 to 4500 K) at 92 to 98 K/ps, with its pressure corrected to DFT's, to 45% of their starting temperature, and then to 300 K in a few ps. VASP, in r²SCAN+rVV10 without spin, then relaxed each glass's atoms and volume at 0 K. Springs kept the hot anions from pairing. So fast a quench leaves more disorder than a real glass has, and the composition may really crystallise or unmix.", "cell": "Number 3 of 6. One cell's values scatter about the glass's.", "atoms_in_the_cell": {"Hf": 12, "Lu": 14, "O": 65, "Ti": 10}, "structure": {"method": "A learned potential's quench, last relaxed in r²SCAN+rVV10 by our DFT code.", "cubic_cell_side_angstrom": 10.85, "positions_angstrom": {"Hf": [[1.91, 3.63, 7.41], [10.7, 6.26, 0.73], [7.74, 0.04, 5.92], [7.21, 1.95, 2.9], [10.53, 1.42, 8.67], [5.31, 5.6, 8.64], [4.4, 1.01, 5.59], [0.2, 9.21, 9.49], [2.69, 0.45, 1.94], [7.64, 7.81, 10.67], [9.69, 4.72, 8.01], [1.58, 2.35, 4.13]], "Lu": [[7.17, 5.36, 5.75], [2.74, 0.54, 9.54], [4.56, 3.58, 3.27], [9.57, 2.54, 5.41], [5.96, 10.5, 8.74], [1.87, 6.79, 8.28], [0.37, 6.06, 4.91], [5.21, 7.08, 2.49], [9.06, 8.18, 7.14], [3.26, 8.46, 0.18], [2.62, 8.51, 4.16], [5.41, 2.34, 0.19], [10.34, 0.57, 1.2], [8.49, 8.2, 3.38]], "O": [[4.92, 8.87, 7.59], [8.66, 6.16, 7.17], [0.53, 6.31, 2.68], [0.51, 8.31, 4.78], [9.12, 8.26, 9.42], [3.2, 10.18, 5.51], [6.74, 8.89, 2.43], [4.06, 5.2, 1.64], [5.72, 2.06, 4.3], [8.72, 2.08, 1.33], [0.6, 5.42, 7.06], [6.84, 6.35, 9.57], [4.04, 9.76, 2.0], [2.5, 9.02, 8.96], [10.0, 5.18, 9.96], [9.56, 4.6, 1.5], [1.96, 4.7, 9.2], [5.91, 10.2, 5.21], [0.22, 8.11, 7.81], [2.84, 7.7, 6.53], [7.34, 9.45, 7.34], [3.96, 0.39, 7.7], [0.82, 10.74, 8.24], [3.67, 6.53, 9.76], [2.51, 6.17, 4.48], [2.99, 7.43, 2.21], [9.17, 6.14, 4.26], [8.86, 1.16, 7.25], [1.01, 7.57, 10.53], [7.06, 6.1, 2.74], [8.7, 3.11, 9.18], [0.26, 0.95, 4.98], [10.81, 2.35, 10.58], [4.52, 10.28, 10.36], [6.18, 3.38, 1.87], [5.41, 7.9, 0.55], [2.88, 2.51, 5.92], [7.04, 9.7, 10.51], [1.57, 10.37, 0.33], [1.59, 5.07, 0.83], [8.07, 3.68, 3.97], [2.48, 3.94, 3.24], [9.76, 9.93, 2.73], [6.2, 0.75, 1.6], [0.28, 3.81, 4.72], [7.36, 7.63, 5.28], [9.88, 10.82, 10.04], [3.42, 1.73, 0.51], [1.55, 10.08, 3.21], [4.71, 7.76, 4.61], [1.01, 1.63, 2.33], [5.58, 6.57, 6.82], [5.11, 5.06, 4.69], [3.43, 5.16, 7.18], [6.48, 1.7, 9.35], [8.35, 3.73, 6.66], [3.4, 1.41, 3.62], [9.03, 7.36, 1.27], [6.28, 1.34, 6.79], [8.37, 1.08, 4.31], [6.17, 4.07, 7.67], [4.63, 4.07, 9.93], [10.76, 3.03, 7.33], [1.78, 2.18, 8.69], [9.16, 9.53, 5.31]], "Ti": [[3.25, 9.42, 7.26], [8.5, 5.09, 2.93], [10.82, 10.05, 4.24], [2.31, 5.64, 2.48], [3.13, 4.94, 10.58], [5.79, 9.85, 1.14], [7.2, 2.56, 7.87], [9.41, 3.34, 0.08], [3.97, 6.13, 5.69], [5.89, 8.45, 5.93]]}}, "density": {"method": "The volume that VASP's r²SCAN+rVV10 gave after the learned potential's quench.", "known_error": "It was 4% from the measured density (root mean square) in 45 oxide glasses and dense films.", "g_per_cm3": 7.94}, "thermal_conductivity": {"method": "Calculated by the harmonic theory of Allen and Feldman, in r²SCAN+rVV10 without spin, by our plane-wave PAW DFT code. That relaxed the cell's atoms again at its volume, to 0.003 eV/Å, and found its force constants by perturbation theory, at 500 eV and Γ. They were interpolated to 4×4×4 wavevectors, with the long-ranged forces of the Born charges. A mode's diffusivity sums its couplings to the others by the heat flux, and we gave that sum's delta function a Gaussian's standard deviation of 1.1 meV, which is four spacings of the lower half of the modes. The modes have Bose–Einstein statistics, and the structure is frozen at every temperature. Anharmonicity, the long free paths of sound waves, any electrons' heat and a film's interfaces are left out.", "known_error": "It usually reads low, and it failed its check on films. For about 55 bulk oxide glasses at room temperature, it gave a median 0.8 of the measured value, and 0.65 to 1.1 for eight in ten. About a quarter of those were measured as diffusivities, which we multiplied by our own heat capacities. For 19 oxide and nitride films the median was 0.8 too, but that range was 0.5 to 1.6, and it predicted the changes between one laboratory's films no better than assuming none. In–Zn and In–Ga–Zn oxides read 0.45 to 0.75, and no oxide of Hf or Zr could be checked. Other temperatures are nearly unchecked, and the cold values can be much lower still, as Si₃N₄'s was at 100 K.", "at_300_k_w_per_m_k": 0.751, "along_x_y_and_z_at_300_k_w_per_m_k": [0.719, 0.766, 0.767], "by_temperature_w_per_m_k": {"100 K": 0.362, "150 K": 0.502, "200 K": 0.612, "250 K": 0.692, "300 K": 0.751, "400 K": 0.824, "500 K": 0.866, "600 K": 0.89}}, "dielectric_response": {"method": "Perturbation theory in r²SCAN+rVV10 by our DFT code, on a shifted 2×2×2 mesh, with the ions' part from the harmonic modes at Γ. One soft mode can dominate that part in a cell.", "known_error": "These weren't themselves checked against measurements. In 356 oxide cells both constants were a median 2% above those of a method in VASP, whose static constant erred by about 25% against measured oxides. That one was 1.6 to 1.8 times too high for five of nine films with much La or Zr, and only 0.4 to 0.6 of the four highest measured constants, those of Nb₂O₅, SrTa₂O₆, LaLuO₃ and a bismuth borate.", "electronic_dielectric_constant": 4.42, "static_dielectric_constant": 20.3, "mean_born_charges_e": {"Hf": 5.07, "Lu": 3.78, "O": -2.48, "Ti": 4.75}}, "run_times": ["r²SCAN+rVV10 relaxation, perturbation theory with a field and Allen–Feldman sums in our DFT code (101 atoms): 1,217 s on 16 vCPUs (AMD EPYC)."]}